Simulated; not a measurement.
{"formula": "Sr2HgBr6", "space_group": "P2_1/c", "property": "relaxed structure and formation energy", "method": {"name": "r²SCAN+rVV10", "program": "dft"}, "notes": ["The values with spin–orbit coupling rest on a further run, with no atom moved. All the others leave it out.", "The hull is built from a list of measured and predicted phases of these elements, in the same method. Most of those were relaxed by a learned potential and then loosely by DFT, which in a few left the potential's cell as it was.", "A label such as Br1 counts that element's sites, in the structure's order.", "Our list of phases has no other structure of this formula, so none was compared.", "The gap of a halide in r²SCAN+rVV10 is typically 25 to 35% too narrow, by our tests."], "values": {"formation_energy_eV_per_atom": -1.78, "energy_above_hull_meV_per_atom": 17, "cohesive_energy_eV_per_atom": 3.28, "band_gap_eV": 2.68, "gap_is_direct": true, "least_direct_gap_eV": 2.68, "density_g_per_cm3": 5.2, "volume_Å3_per_atom": 30.34, "magnetic_order": "none", "formation_energy_with_spin_orbit_eV_per_atom": -1.775, "band_gap_with_spin_orbit_eV": 2.63, "least_direct_gap_with_spin_orbit_eV": 2.63, "dimensions_of_bonding": 3, "is_polar": false, "nearest_neighbours_Å": {"Hg–Br": 2.68, "Sr–Br": 3.08}, "neighbours": {"Sr": "8 Br at 3.08 to 3.40 Å", "Hg": "6 Br (2 at 2.68, 2 at 2.85 and 2 at 2.91 Å) [HgBr₆ octahedron, angles 86 to 94°]", "Br1": "1 Hg at 2.68 Å and 2 Sr at 3.08 and 3.13 Å", "Br2": "1 Hg at 2.91 Å and 3 Sr (1 at 3.12, 1 at 3.24 and 1 at 3.40 Å)", "Br3": "1 Hg at 2.85 Å and 3 Sr (1 at 3.10, 1 at 3.20 and 1 at 3.38 Å)"}, "shortest_distances_of_other_pairs_Å": {"Sr–Hg": 3.96}, "lowest_mixture_of_other_formulas": [{"formula": "SrBr2", "space_group": "P4/n", "share_of_atoms": 0.667, "formation_energy_eV_per_atom": -2.424, "structure_is_from": "the Materials Project"}, {"formula": "HgBr2", "space_group": "Cmc2_1", "share_of_atoms": 0.333, "formation_energy_eV_per_atom": -0.542, "structure_is_from": "the Materials Project"}], "energy_above_that_mixture_meV_per_atom": 17}, "structure": {"cell": {"a": 6.912, "b": 8.062, "c": 11.883, "beta": 124.45}, "sites": [["Sr", "4e", 0.2951, 0.1165, 0.749], ["Hg", "2a", 0, 0, 0], ["Br", "4e", 0.1297, 0.0317, 0.2582], ["Br", "4e", 0.2228, 0.6764, 0.0577], ["Br", "4e", 0.4064, 0.1767, 0.0622]], "relaxed_in": "r²SCAN+rVV10", "before_relaxation": {"source": "a calculated one from the Alexandria database", "space_group": "P2_1/c", "cell": {"a": 7.389, "b": 7.827, "c": 12.089, "beta": 118.89}, "sites": [["Sr", "4e", 0.3325, 0.1076, 0.7757], ["Hg", "2a", 0, 0, 0], ["Br", "4e", 0.0749, 0.0557, 0.2378], ["Br", "4e", 0.2655, 0.6797, 0.0852], ["Br", "4e", 0.3766, 0.1857, 0.0554]]}}, "notes_on_the_results": {"notes": ["DFT reaches this structure both by itself and after a learned potential has taken the relaxation's first steps. No distortion of lower symmetry was looked for, except any that an order of spins or orbitals brings, so the crystal may be unstable against one.", "Through its 8 Br, Sr shares a face with 1 Hg, edges with 4 Sr and 2 Hg, and corners with 6 Sr and 1 Hg. Through its 6 Br, Hg shares faces with 2 Sr, edges with 4 Sr, and corners with 2 Sr.", "The formation energy is relative to fcc Sr (ferromagnetic in r²SCAN+rVV10, unlike the real metal; the moments lower that metal by about 8 meV per Sr atom), solid Hg and solid Br₂.", "No moments survive from a start with parallel spins.", "The band gap is direct, at Γ."], "on_the_method": {"known_error": "On compounds with a large volume per atom in our tests, it missed measured formation enthalpies by 0.06 eV per atom and volumes by 1.7% on average. Its competing phases and elements may have used any of our builds. Put on one zero, their energies agreed within 0.13 meV per atom in nine of ten, but about one magnetic run in fifty ended in another state."}}, "run_times": {"relaxation_and_ground_state": ["The learned potential PET-MAD, first guess at the structure, which DFT may not use (18 atoms): 14 s on 4 vCPUs (AMD EPYC).", "r²SCAN+rVV10 single point, 3 runs (18 atoms): from 10 s (24 k-points, spin-polarised) to 15 s (72 k-points) on 16 vCPUs (Intel Xeon), summing to 35 s.", "r²SCAN+rVV10 single point (18 atoms, 12 k-points): 18 s on 4 vCPUs (Intel Xeon).", "r²SCAN+rVV10 relaxation, 4 runs (18 atoms): from 9 s (12 k-points, 2 steps) to 23 s (24 k-points, 6 steps) on 16 vCPUs (Intel Xeon), summing to 55 s.", "r²SCAN+rVV10 single point with band energies, 2 runs (18 atoms, 24 k-points): 10 s (bands at 11 k-points) and 26 s (bands at 36 k-points) on 16 vCPUs.", "r²SCAN+rVV10+SOC single point with band energies (18 atoms, 12 k-points, bands at 12 k-points): 41 s on 16 vCPUs (Intel Xeon).", "Together these used 47 vCPU-minutes."]}}